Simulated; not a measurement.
{"formula": "Mn4Ni5Si3", "space_group": "Amm2", "property": "Bader charges", "method": {"name": "r²SCAN, with Bader's analysis of the density", "program": "our DFT code", "known_error": "In our tests on over 100 crystals, our DFT code's and VASP's mean charges of an element differed by 0.01 e in the median, and by about 0.3 e at most, in perchlorates, where our DFT code's match a calculation with all the electrons."}, "notes": ["Sites are numbered by element in the order of the structure's list, and are given only where an element's atoms differ by 0.05 e or more.", "A Bader charge is not an oxidation state: in a salt it's usually smaller, and in an alloy it also counts how the atoms share the space.", "Our own script averages the atoms' charges, and gives any maximum of the density on a bond between two like atoms of a non-metal or metalloid to those atoms.", "Electrons between the atoms, as in an electride, count as an atom's unless the density has a maximum there.", "The remaining notes are on the crystal's structure and ground state.", "r²SCAN can give a metal moments that are too large, or that the real one lacks, and can choose the wrong order.", "r²SCAN's large moments on Mn made several metals' volumes over 5% too large in our tests."], "caution": "The crystal's structure or ground state is in some doubt; see the notes after the results.", "values": {"mean_charges_e": {"Mn": 0.75, "Ni": -0.58, "Si": -0.03}, "charges_of_unlike_sites_e": {"Ni1": -0.58, "Ni2": -0.54, "Ni3": -0.62, "Si1": -0.2, "Si2": 0.06}, "mean_basin_volumes_Å3": {"Mn": 11.1, "Ni": 12.2, "Si": 12.9}}, "structure": {"cell": {"a": 7.441, "b": 4.769, "c": 8.123}, "sites": [["Mn", "4c", 0.1799, 0, 0], ["Mn", "4c", 0.3111, 0, 0.3312], ["Ni", "2a", 0, 0, 0.4895], ["Ni", "4d", 0, 0.2456, 0.2476], ["Ni", "4e", 0.5, 0.2494, 0.0908], ["Si", "2b", 0.5, 0, 0.8503], ["Si", "4c", 0.2418, 0, 0.6565]], "relaxed_in": "r²SCAN", "starting_structure": "a calculated one from the Alexandria database"}, "ground_state": {"method": "r²SCAN", "program": "our DFT code", "energy_above_hull_meV_per_atom": 37, "magnetic_order": "antiferromagnetic"}, "notes_on_the_results": {"notes": ["The remaining notes are on the crystal's structure and ground state.", "In its magnetic order, a distortion strains the crystal by up to 0.6% and shifts atoms by up to 0.03 Å, which is averaged out in the structure that is given."]}, "run_times": {"this_property": ["Our DFT code, r²SCAN single point with Bader charges (24 atoms, 378 k-points, spin-polarised): 2.9 min on 16 vCPUs (AMD EPYC)."]}}